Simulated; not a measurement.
{"formula": "CuSbS2", "space_group": "Pnma", "property": "phonon spectrum", "method": {"name": "harmonic phonons by finite displacements in r²SCAN+rVV10", "program": "The DFT code for the forces and phonopy 4.13 for the interpolation, with our own scripts for the force constants and sums", "known_error": "In our tests of r²SCAN on insulators without moments, the highest optical frequency at Γ, without any longitudinal shift, was typically 1.3% from the measured one (91 crystals) and the entropy at 298 K 1.2% (62), with nine in ten within about 6 and 4%, but one soft polar mode was 30% too low."}, "notes": ["The force constants are from frozen waves at 8 distinct wavevectors, on a superlattice that is at least 7 Å across.", "The LO–TO splitting is from Born charges and ε∞ found by perturbation theory with r²SCAN.", "The optical frequencies at Γ are without the shift of the longitudinal modes.", "The sums over the modes are given whether or not the crystal survives to each temperature, and leave out anharmonicity and thermal expansion.", "An instability between the calculated wavevectors could be missed, as could a weak one to a uniform strain.", "The Debye temperature is that of a Debye spectrum with the same mean frequency, and can lie far from the usual one, which rests on the sound waves.", "The dispersion's lines are in the reciprocal axes of the conventional cell, and run from Γ up to the wave that doubles the primitive cell. A point with * is interpolated, which is least sure for the lowest branches, and can make a real mode imaginary. At ζ = 0 the longitudinal modes have their shift for that direction. On a superlattice under 10 Å across, a low mode with * can be off by half or more, as one was in our test of HfVGe. Here the interpolation may well make the lowest modes too soft.", "A negative frequency is an imaginary one.", "Wavevectors q are in the reciprocal axes of the conventional cell.", "The values leave out spin–orbit coupling.", "The remaining notes are on the crystal's structure and ground state.", "r²SCAN+rVV10 puts Cu's and Ag's filled d levels too high, so such a compound's gap is typically 0.6 to 1.1 eV too narrow, and can close."], "caution": "Some of these results are doubtful; see the notes after them.", "structure": {"cell": {"a": 6.045, "b": 3.772, "c": 14.41}, "sites": [["Cu", "4c", 0.2458, 0.25, 0.1736], ["Sb", "4c", 0.2738, 0.25, 0.9364], ["S", "4c", 0.1216, 0.25, 0.3224], ["S", "4c", 0.378, 0.25, 0.5986]], "relaxed_in": "r²SCAN+rVV10", "starting_structure": "a measured one from the Crystallography Open Database"}, "values": {"has_imaginary_modes": false, "highest_frequency_cm-1": 348, "optical_frequencies_at_gamma_cm-1": [33, 37, 43, 46, 52, 60, 62, 65, 66, 72, 72, 78, 91, 106, 110, 131, 133, 134, 145, 145, 150, 173, 173, 175, 186, 204, 210, 211, 231, 244, 253, 254, 258, 260, 262, 283, 287, 313, 318, 323, 329, 331, 335, 340, 347], "highest_longitudinal_frequency_at_gamma_cm-1": 348, "frequencies_at_zone_boundary_cm-1": {"q = (0, 0, 1/2)": [24, 24, 26, 26, 41, 41, 42, 42, 63, 63, 70, 70, 70, 70, 80, 80, 107, 107, 132, 132, 139, 139, 150, 150, 174, 174, 193, 193, 208, 208, 219, 219, 251, 251, 255, 255, 261, 261, 286, 286, 316, 316, 325, 325, 334, 334, 344, 344], "q = (1/2, 0, 0)": [45, 45, 47, 47, 52, 52, 65, 65, 67, 67, 73, 73, 75, 75, 79, 79, 111, 111, 129, 129, 142, 142, 155, 155, 174, 174, 181, 181, 207, 207, 220, 220, 246, 246, 266, 266, 271, 271, 272, 272, 320, 320, 327, 327, 333, 333, 345, 345], "q = (1/2, 0, 1/2)": [45, 45, 47, 47, 57, 57, 62, 62, 69, 69, 71, 71, 76, 76, 78, 78, 110, 110, 125, 125, 148, 148, 152, 152, 177, 177, 179, 179, 211, 211, 216, 216, 246, 246, 266, 266, 271, 271, 272, 272, 322, 322, 323, 323, 334, 334, 345, 345], "q = (0, 1/2, 0)": [52, 52, 61, 61, 69, 69, 72, 72, 82, 82, 87, 87, 98, 98, 105, 105, 119, 119, 120, 120, 138, 138, 147, 147, 178, 178, 183, 183, 241, 241, 253, 253, 259, 259, 271, 271, 290, 290, 293, 293, 301, 301, 317, 317, 330, 330, 332, 332], "q = (0, 1/2, 1/2)": [57, 57, 58, 58, 65, 65, 73, 73, 81, 81, 89, 89, 97, 97, 106, 106, 114, 114, 125, 125, 136, 136, 147, 147, 176, 176, 184, 184, 243, 243, 254, 254, 256, 256, 272, 272, 288, 288, 293, 293, 301, 301, 317, 317, 330, 330, 332, 332], "q = (1/2, 1/2, 0)": [58, 58, 58, 58, 73, 73, 73, 73, 78, 78, 78, 78, 90, 90, 90, 90, 126, 126, 126, 126, 151, 151, 151, 151, 175, 175, 175, 175, 240, 240, 240, 240, 262, 262, 262, 262, 284, 284, 284, 284, 315, 315, 315, 315, 330, 330, 330, 330], "q = (1/2, 1/2, 1/2)": [59, 59, 59, 59, 73, 73, 73, 73, 77, 77, 77, 77, 90, 90, 90, 90, 127, 127, 127, 127, 151, 151, 151, 151, 175, 175, 175, 175, 240, 240, 240, 240, 262, 262, 262, 262, 283, 283, 283, 283, 315, 315, 315, 315, 330, 330, 330, 330]}, "dispersion_cm-1": {"(ζ, 0, 0)": {"ζ = 0": [0, 0, 0, 33, 37, 43, 46, 52, 60, 62, 65, 66, 72, 72, 78, 91, 106, 110, 131, 133, 134, 145, 145, 150, 173, 173, 175, 188, 204, 210, 211, 231, 244, 254, 258, 260, 262, 263, 283, 287, 313, 318, 329, 331, 335, 339, 340, 348], "ζ = 1/4*": [30, 31, 40, 41, 47, 52, 60, 64, 66, 66, 66, 67, 69, 73, 77, 86, 94, 113, 124, 137, 140, 147, 150, 151, 171, 175, 180, 183, 205, 209, 214, 227, 244, 251, 262, 264, 264, 265, 279, 283, 317, 322, 325, 331, 334, 337, 339, 348], "ζ = 1/2": [45, 45, 47, 47, 52, 52, 65, 65, 67, 67, 73, 73, 75, 75, 79, 79, 111, 111, 129, 129, 142, 142, 155, 155, 174, 174, 181, 181, 207, 207, 220, 220, 246, 246, 266, 266, 271, 271, 272, 272, 320, 320, 327, 327, 333, 333, 345, 345]}, "(0, ζ, 0)": {"ζ = 0": [0, 0, 0, 33, 37, 43, 46, 52, 60, 65, 66, 72, 72, 78, 79, 91, 106, 110, 131, 133, 134, 145, 145, 150, 173, 173, 175, 186, 210, 211, 231, 244, 253, 254, 258, 260, 262, 273, 283, 287, 313, 318, 323, 329, 331, 335, 340, 347], "ζ = 1/4*": [-16, 46, 46, 50, 62, 66, 68, 74, 78, 80, 83, 84, 93, 99, 100, 101, 107, 113, 129, 130, 133, 134, 140, 142, 173, 174, 174, 176, 232, 233, 253, 257, 257, 260, 269, 269, 277, 278, 287, 287, 300, 304, 323, 324, 330, 332, 332, 334], "ζ = 1/2": [52, 52, 61, 61, 69, 69, 72, 72, 82, 82, 87, 87, 98, 98, 105, 105, 119, 119, 120, 120, 138, 138, 147, 147, 178, 178, 183, 183, 241, 241, 253, 253, 259, 259, 271, 271, 290, 290, 293, 293, 301, 301, 317, 317, 330, 330, 332, 332]}, "(0, 0, ζ)": {"ζ = 0": [0, 0, 0, 33, 37, 43, 46, 52, 60, 62, 65, 66, 72, 72, 78, 91, 106, 110, 131, 134, 134, 145, 145, 150, 173, 175, 186, 200, 204, 210, 211, 231, 244, 253, 254, 258, 260, 262, 284, 287, 313, 322, 323, 329, 331, 335, 340, 347], "ζ = 1/4*": [13, 13, 23, 30, 37, 39, 43, 55, 60, 62, 64, 67, 71, 74, 76, 87, 106, 108, 133, 133, 134, 143, 148, 151, 173, 175, 188, 198, 205, 210, 213, 227, 247, 253, 254, 257, 260, 261, 285, 287, 314, 320, 323, 327, 332, 335, 341, 346], "ζ = 1/2": [24, 24, 26, 26, 41, 41, 42, 42, 63, 63, 70, 70, 70, 70, 80, 80, 107, 107, 132, 132, 139, 139, 150, 150, 174, 174, 193, 193, 208, 208, 219, 219, 251, 251, 255, 255, 261, 261, 286, 286, 316, 316, 325, 325, 334, 334, 344, 344]}}, "density_of_states": {"bin_width_cm-1": 20, "percent_of_modes": [0, 2, 7, 14, 9, 4, 7, 6, 7, 1, 1, 4, 7, 8, 5, 6, 10, 1]}, "mean_frequency_cm-1": 179, "mean_frequency_by_element_cm-1": {"Cu": 121, "Sb": 107, "S": 243}, "debye_temperature_of_the_mean_frequency_K": 343, "widest_gap_cm-1": 15, "branch_groups": [{"branches": 24, "range_cm-1": [0, 155], "kinetic_energy_percent": {"Sb": 44, "Cu": 42, "S": 14}}, {"branches": 24, "range_cm-1": [170, 348], "kinetic_energy_percent": {"S": 86}}], "zero_point_energy_meV_per_atom": 33.2, "vibrational_free_energy_meV_per_atom": {"50 K": 32, "100 K": 28, "200 K": 8, "298 K": -23, "600 K": -160, "1000 K": -400}, "vibrational_entropy_J_per_K_mol_atoms": {"50 K": 4.9, "100 K": 12.8, "200 K": 25.5, "298 K": 34.4, "600 K": 51.1, "1000 K": 63.7}, "isochoric_heat_capacity_J_per_K_mol_atoms": {"50 K": 8.0, "100 K": 15.0, "200 K": 21.2, "298 K": 23.1, "600 K": 24.5, "1000 K": 24.8}, "isochoric_specific_heat_at_298_K_J_per_g_K": 0.37, "mean_on_site_force_constant_N_per_m": {"Cu": 69, "Sb": 121, "S": 124}, "rms_displacement_along_one_axis_at_298_K_Å": null, "rms_displacement_along_one_axis_at_0_K_Å": null, "rms_displacement_by_axis_at_298_K_Å": null}, "measured": ["The measured standard entropy is 36.88 ± 0.95 J/(K·mol of atoms), at 298 K, from electromotive force measurements (quoted by Babanly et al., Kimya Problemleri, 2024).", "A measured entropy includes any share of the spins and of the conduction electrons, and what expansion adds, which a value at a fixed volume leaves out.", "Measured on CuSbS2 (chalcostibite, Pnma): highest zone-centre phonon 335 cm⁻¹ (film, Raman).", "Measured on CuSbS2 (orthorhombic chalcostibite, Pnma): highest zone-centre phonon 332 cm⁻¹ (film, Raman spectroscopy).", "Measured: standard entropy 148 J/(mol K) (298 K, EMF).", "Measured: standard entropy 147.5 J/(mol K), or 36.88 J/(K·mol of atoms) (298 K, EMF with a Cu+ solid electrolyte).", "Measured: standard entropy 148 J/(mol K), or 37 J/(K·mol of atoms) (298 K, EMF)."], "ground_state": {"method": "r²SCAN+rVV10", "program": "dft", "energy_above_hull_meV_per_atom": 2, "magnetic_order": "none"}, "notes_on_the_results": {"notes": ["No mode is imaginary at the wavevectors that were calculated. Between them the interpolation dips to 23i cm⁻¹ in a few modes, which is probably its own error. Calculated directly at q = (0, 1/5, 0), where it gave 22i, the lowest mode is 39 cm⁻¹.", "The zone's boundary is listed only where a wave doubles the cell. The softest mode there has 62% of its kinetic energy on Sb, 20% on S and 17% on Cu, and moves the atoms mostly along b. Sb moves furthest.", "The displacements are unsettled and may be far off, and the sums at 50 to 200 K are less sure than the rest, since they rest on the longest waves, which the interpolation makes too soft.", "The remaining notes are on the crystal's structure and ground state.", "Learned potentials relaxed some other structures of this formula and put them higher, and DFT didn't calculate them, so one may still be lower."]}, "run_times": {"this_property": ["r²SCAN+rVV10 single point, 2 runs (16 atoms): 18 s (80 k-points) and 28 s (96 k-points) on 4 vCPUs (AMD EPYC).", "r²SCAN+rVV10 single point, 71 runs: from 12 s (16 atoms, 96 k-points) to 1.9 min (80 atoms, 16 k-points) on 16 vCPUs, summing to 46 min.", "r²SCAN DFPT permittivity and Born charges with their ground state (16 atoms, 80 k-points, further k-points of its own for the field's response): 79 s on 16 vCPUs (AMD EPYC).", "phonopy, phonon spectrum and thermal properties from given force constants (16 atoms): 3 s on 4 vCPUs (AMD EPYC).", "phonopy, phonon density of states from given force constants (16 atoms): 2 s on 4 vCPUs (AMD EPYC).", "phonopy, phonon dispersion from given force constants (16 atoms): 2 s on 4 vCPUs (AMD EPYC).", "Together these used 13 vCPU-hours."]}}